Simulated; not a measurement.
{"formula": "IrNb3(PO4)6", "space_group": "R3", "property": "large polarons", "method": {"name": "r²SCAN, by Fröhlich's model and Feynman's solution of it, from the band masses, the Born charges and the vibrations at Γ", "program": "dft", "known_error": "In our tests on six simple semiconductors and halides, the electrons' coupling lay within 20% of the value that follows from measurements in five (listed by Devreese, arXiv:cond-mat/0004497) and was half of it in CuCl (whose measured phonon we took from memory), and holes, edges of d or f bands and compounds of Pb, Bi or Po weren't tested."}, "notes": ["Spin–orbit coupling is left out. Where an edge is made of the levels of Ir, other than s levels, it can change that carrier's mass severalfold, and the other values change with the mass.", "Masses are in electron masses, at the polar phonons' energy from each band edge, and α is the Fröhlich coupling. The model leaves out short-range forces, which can trap a carrier whatever its α.", "Here k is in the reciprocal vectors of the cell that is given.", "The remaining notes are on the crystal's structure and ground state.", "In our tests on compounds of Rh, Ir, Pd, Pt or Au with oxygen or a halogen, the gap in r²SCAN was typically 30 to 50% narrower than HSE06's, which may itself be too wide.", "With spin–orbit coupling a gap in r²SCAN is usually too narrow, so it needn't be nearer the real one than the gap without."], "caution": "Some of these results are doubtful; see the notes after them.", "values": {"electron_frohlich_coupling": null, "electron_polaron_binding_meV": null, "electron_polaron_mass_m_e": null, "hole_frohlich_coupling": null, "hole_polaron_binding_meV": null, "hole_polaron_mass_m_e": null, "mean_longitudinal_polar_phonon_meV": 84}, "structure": {"cell": {"a": 8.592, "c": 22.291}, "sites": [["Ir", "3a", 0, 0, 0.002], ["Nb", "3a", 0, 0, 0.2171], ["Nb", "3a", 0, 0, 0.4991], ["Nb", "3a", 0, 0, 0.7138], ["P", "9b", 0.0053, 0.2808, 0.105], ["P", "9b", 0.0067, 0.7179, 0.6079], ["O", "9b", 0.0067, 0.8188, 0.5508], ["O", "9b", 0.0041, 0.8153, 0.2664], ["O", "9b", 0.0565, 0.2152, 0.7605], ["O", "9b", 0.0719, 0.2209, 0.0525], ["O", "9b", 0.1471, 0.4786, 0.1167], ["O", "9b", 0.1587, 0.4743, 0.8297], ["O", "9b", 0.1764, 0.7146, 0.3278], ["O", "9b", 0.188, 0.7354, 0.614]], "relaxed_in": "r²SCAN", "starting_structure": "a guess, made by putting other elements into another crystal's structure, and relaxing or resizing it with learned potentials"}, "ground_state": {"method": "r²SCAN", "program": "dft", "energy_above_hull_meV_per_atom": 0, "magnetic_order": "none"}, "notes_on_the_results": {"notes": ["ε∞ is 3.86 and ε₀ is 11.0, and 1/ε∞ − 1/ε₀, as a mean over directions, is 0.168. The longitudinal polar modes that screen most lie between 50 and 150 meV. One mean stands for them only roughly.", "Electrons, at the zone-boundary point k = (0, 0, 1.5): the conductivity mass is 5.8, and α uses ⟨√m⟩² = 7.3. Summed over the polar modes, α is 5.99, and with a mean phonon of 85 meV the length √(ħ/2mω) is 2.5 Å. The polaron is bound by 566 meV, and its mass is 45. The polaron's binding and mass are unsure, since so strongly coupled a carrier may well trap itself and hop, which a large polaron's model doesn't describe. None of these numbers for the electrons counts as a value, since in r²SCAN another valley at a point near k = (0, 0.5, 1), or a flat stretch of the band, lies within 0.05 eV of their edge, and the model leaves that out.", "Holes, at a point near k = (0, 0, 1.2): their bands are flat in some direction, so they have no mass, and the model doesn't apply.", "With so narrow a calculated gap, ε∞ and a light band's mass can be far off, and the polarons' values with them."]}, "run_times": {"this_property": ["r²SCAN DFPT Γ-point phonons, permittivity and Born charges with their ground state (34 atoms, 4×4×4 k-mesh, further k-points of its own for the field's response): 2.9 min on 16 vCPUs (AMD EPYC).", "r²SCAN single point with band energies, 6 runs (34 atoms, 25 k-points): from 9 s (bands at 15 k-points) to 86 s (bands at 77 k-points) on 16 vCPUs, summing to 2.9 min.", "Together these used 93 vCPU-minutes."]}}